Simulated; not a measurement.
{"formula": "Ti6CuZn5", "space_group": "Cmmm", "property": "orbital make-up of the electronic states", "method": {"name": "r²SCAN, with Löwdin's projections of the states", "program": "our DFT code", "known_error": "In our tests on 61 crystals, our DFT code and VASP agreed within 0.05 eV on a centre and 1 point on a share nine times in ten, but another choice of orbitals often changes a share by 10 to 60% of itself, and typically moves a centre by 0.1 eV, or by 0.3 for an early metal's d and 0.7 for a metal's p."}, "notes": ["Our DFT code projects the states on free atoms' orbitals, made orthogonal by Löwdin's method, and our own script averages over energy, so counts and shares are approximate.", "A shell's centre is the mean energy of the middle 80% of its filled states, over all its element's atoms, and its marks are the means around their 10% and 90% points. Its count includes its share of the bonds, so a formally empty shell has one too.", "In our tests against measurement (in arXiv:1505.05245 and arXiv:2007.11150), r²SCAN put the d states of Zn and Cd 1.6 to 3.2 eV too high.", "Energies are from the Fermi level, and states are counted down to −12 eV, or −17 for Ti 3d and Zn 3d. A shell may have gaps between its marks, so its centre is a mean and needn't be a level. Weight in a distant band can pull a mark far out, and the centre too.", "Densities of states are of both spins, and are converged to about 5%, except beside narrow peaks and in dips. Those at the Fermi level are averaged over about 0.1 eV, so beside a steep edge they take in its tail.", "The rest of the states lies in shells that aren't named, such as most elements' outer s, or in no orbital, as between the atoms. Most metals' empty p shells aren't projected on, so their neighbours' counts and shares take in part of that weight.", "The remaining notes are on the crystal's structure and ground state.", "r²SCAN can give a metal moments that are too large, or that the real one lacks, and can choose the wrong order."], "structure": {"cell": {"a": 4.359, "b": 13.074, "c": 6.421}, "sites": [["Ti", "4k", 0, 0, 0.2455], ["Ti", "8n", 0, 0.3356, 0.2468], ["Cu", "2b", 0.5, 0, 0], ["Zn", "2c", 0.5, 0, 0.5], ["Zn", "4i", 0, 0.1672, 0], ["Zn", "4j", 0, 0.1683, 0.5]], "relaxed_in": "r²SCAN", "starting_structure": "a calculated one from the Alexandria database"}, "values": {"filled_shells": {"Ti 3d": {"electrons_per_atom": 3.1, "centre_eV": -1.6, "lower_mark_eV": -4.5, "upper_mark_eV": -0.4}, "Cu 3d": {"electrons_per_atom": 9.7, "centre_eV": -3.34, "lower_mark_eV": -3.8, "upper_mark_eV": -2.4}, "Zn 3d": {"electrons_per_atom": 9.9, "centre_eV": -7.43, "lower_mark_eV": -7.6, "upper_mark_eV": -7.2}}, "states_at_the_fermi_level_per_eV_per_atom": 0.29, "mean_states_per_eV_per_atom_in_ranges_from_the_fermi_level": {"−1.5 to 0 eV": 0.79, "−0.3 to 0 eV": 0.33, "0 to 0.3 eV": 0.5, "0 to 1.5 eV": 1.05}, "shares_at_the_fermi_level_percent": {"Ti 3d": 84, "Cu 3d": 2, "Zn 3d": 1, "the rest": 14}, "states_at_the_fermi_level_per_eV_per_atom_of_its_element": {"Ti 3d": 0.49, "Cu 3d": 0.066, "Zn 3d": 0.006}}, "ground_state": {"method": "r²SCAN", "program": "our DFT code", "energy_above_hull_meV_per_atom": 39, "magnetic_order": "antiferromagnetic"}, "notes_on_the_results": {"notes": ["Within 1.5 eV of the Fermi level the density of states, per eV and atom and averaged over about 0.1 eV, is highest (1.50) at +1.10 eV. Within 1.5 eV of the Fermi level it is lowest (0.27) at −0.05 eV."]}, "run_times": {"this_property": ["Our DFT code, r²SCAN single point with density of states (12 atoms, 486 k-points, 2,560-point k-mesh for the density of states, spin-polarised): 3.8 min on 16 vCPUs (AMD EPYC)."]}}